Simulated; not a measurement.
{"formula": "Y5ZrZn6", "space_group": "Cmmm", "property": "electric field gradients and quadrupole couplings", "method": {"name": "r²SCAN", "program": "dft", "known_error": "In our tests on 74 crystals, none a known magnet or with a U, 83 quadrupole couplings lay typically 10% from the measured ones, but small ones can be far off, and in four salts with nearly degenerate d orbitals Fe's Mössbauer splittings were mostly 1.6 to 3 times too large."}, "notes": ["The gradients are for atoms at rest. Vzz is the tensor's principal value of largest size. A coupling is the size of eQVzz/h, for the isotope's tabulated quadrupole moment Q (Stone, IAEA, INDC(NDS)-0833, 2021). A site's number counts its element's sites in the structure's order.", "The gradients are those of the magnetic state, whose order, uneven filling of the orbitals or slight distortion can give a site a gradient or an asymmetry that the structure's symmetry forbids. Where it makes a site's atoms differ, the largest is given. An NQR line leaves out the hyperfine field of that order, which would split it.", "The remaining notes are on the crystal's structure and ground state.", "r²SCAN can give a metal moments that are too large, or that the real one lacks, and can choose the wrong order."], "caution": "Some of these results are doubtful; see the notes after them.", "structure": {"cell": {"a": 4.975, "b": 14.977, "c": 7.035}, "sites": [["Y", "2a", 0, 0, 0], ["Y", "4i", 0, 0.3303, 0], ["Y", "4j", 0, 0.3346, 0.5], ["Zr", "2d", 0, 0, 0.5], ["Zn", "4l", 0, 0.5, 0.2591], ["Zn", "8n", 0, 0.1605, 0.2596]], "relaxed_in": "r²SCAN", "starting_structure": "a calculated one from the Alexandria database"}, "values": {"sites": {"Y1": {"Vzz_1e21_V_per_m2": -4.01, "asymmetry": 0.19}, "Y2": {"Vzz_1e21_V_per_m2": -0.88, "asymmetry": 0.39}, "Y3": {"Vzz_1e21_V_per_m2": 2.33, "asymmetry": 0.33}, "Zr": {"Vzz_1e21_V_per_m2": -1.78, "asymmetry": 0.5, "isotope": "91Zr", "quadrupole_coupling_size_MHz": 7.57, "highest_NQR_line_MHz": 2.18}, "Zn1": {"Vzz_1e21_V_per_m2": 0.94, "asymmetry": 0.92, "Vzz_axis": "along b", "isotope": "67Zn", "quadrupole_coupling_size_MHz": 2.78, "highest_NQR_line_MHz": 0.745}, "Zn2": {"Vzz_1e21_V_per_m2": -1.39, "asymmetry": 0.04, "Vzz_axis": "along its bonds to Y and Zr", "isotope": "67Zn", "quadrupole_coupling_size_MHz": 4.1, "highest_NQR_line_MHz": 1.23}}}, "ground_state": {"method": "r²SCAN", "program": "dft", "energy_above_hull_meV_per_atom": 25, "magnetic_order": "antiferromagnetic"}, "notes_on_the_results": {"notes": ["At Y1, Y2, Y3 and Zr, a coarser mesh of k-points may change the gradient by up to a quarter, or by 0.04 × 10²¹ V/m² where it is small.", "Where the asymmetry is near 1, Vzz's sign and axis say little."]}, "run_times": {"this_property": ["r²SCAN single point with electric field gradients, 2 runs (24 atoms, spin-polarised): 1.8 min (180 k-points) and 7.3 min (384 k-points) on 16 vCPUs (AMD EPYC)."]}}